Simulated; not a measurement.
{"formula": "BaAg2GaSe4", "space_group": "I222", "property": "orbital make-up of the electronic states", "method": {"name": "r²SCAN+rVV10, with Löwdin's projections of the states", "program": "our DFT code", "known_error": "In our tests on 61 crystals, our DFT code and VASP agreed within 0.05 eV on a centre and 1 point on a share nine times in ten, but another choice of orbitals often changes a share by 10 to 60% of itself, and typically moves a centre by 0.1 eV, or by 0.3 for an early metal's d and 0.7 for a metal's p."}, "notes": ["Our DFT code projects the states on free atoms' orbitals, made orthogonal by Löwdin's method, and our own script averages over energy, so counts and shares are approximate.", "A shell's centre is the mean energy of the middle 80% of its filled states, over all its element's atoms, and its marks are the means around their 10% and 90% points. Its count includes its share of the bonds, so a formally empty shell has one too.", "Energies are from the Fermi level, and states are counted down to −12 eV, or −17 for Ba 5p, Ga 4s, Ga 4p and Se 4p. A shell may have gaps between its marks, so its centre is a mean and needn't be a level. Weight in a distant band can pull a mark far out, and the centre too.", "Densities of states are of both spins, and are converged to about 5%, except beside narrow peaks and in dips. Those at the Fermi level are averaged over about 0.1 eV, so beside a steep edge they take in its tail.", "The rest of the states lies in shells that aren't named, such as most elements' outer s, or in no orbital, as between the atoms. Most metals' empty p shells aren't projected on, so their neighbours' counts and shares take in part of that weight.", "The empty d shell of Ba is projected on for the shares, and not for the counts.", "The d shell of Ba is wide enough to take in part of the neighbours' states, so its weight at the Fermi level can be too high.", "These states are calculated without spin–orbit coupling, which would split Ba 5p and Se 4p."], "structure": {"cell": {"a": 7.06, "b": 7.165, "c": 8.032}, "sites": [["Ag", "4i", 0, 0, 0.3043], ["Ba", "2b", 0.5, 0, 0], ["Ga", "2d", 0, 0.5, 0], ["Se", "8k", 0.1981, 0.3007, 0.1662]], "relaxed_in": "r²SCAN+rVV10", "starting_structure": "a calculated one from the Alexandria database"}, "values": {"filled_shells": {"Ag 4d": {"electrons_per_atom": 9.8, "centre_eV": -3.88, "lower_mark_eV": -4.8, "upper_mark_eV": -2.4}, "Ba 5p": {"electrons_per_atom": 6.0, "centre_eV": -12.36, "lower_mark_eV": -13.2, "upper_mark_eV": -11.7}, "Ga 4s": {"electrons_per_atom": 1.0, "centre_eV": -7.41, "lower_mark_eV": -13.6, "upper_mark_eV": -4.3}, "Ga 4p": {"electrons_per_atom": 1.8, "centre_eV": null, "lower_mark_eV": null, "upper_mark_eV": -1.8}, "Se 4p": {"electrons_per_atom": 4.8, "centre_eV": -2.35, "lower_mark_eV": -5.1, "upper_mark_eV": -0.7}}, "states_at_the_fermi_level_per_eV_per_atom": 0.39, "mean_states_per_eV_per_atom_in_ranges_from_the_fermi_level": {"−1.5 to 0 eV": 0.67, "−0.3 to 0 eV": 0.38, "0 to 0.3 eV": 0.27, "0 to 1.5 eV": 0.084}, "shares_at_the_fermi_level_percent": {"Se 4p": 70, "Ag 4d": 19, "Ba 5d": 2, "Ga 4p": 2, "the rest": 7}, "states_at_the_fermi_level_per_eV_per_atom_of_its_element": {"Ag 4d": 0.3, "Ba 5d": 0.064, "Ga 4s": 0.004, "Ga 4p": 0.047, "Se 4p": 0.55}}, "ground_state": {"method": "r²SCAN+rVV10", "program": "our DFT code", "energy_above_hull_meV_per_atom": 10, "magnetic_order": "none"}, "notes_on_the_results": {"notes": ["Part of Ga 4p lies far down, among the s bands, which pull its lower mark down to −13.0 eV, and can pull its centre too, which comes out at −6.00 eV, so neither is given as a value.", "Within 1.5 eV of the Fermi level the density of states, per eV and atom and averaged over about 0.1 eV, is highest (1.03) at the lower end of that range. Within 1.5 eV of the Fermi level it is lowest (0.000) at +1.45 eV."]}, "run_times": {"this_property": ["Our DFT code, r²SCAN+rVV10 single point with density of states, 2 runs (8 atoms, 7×7×7 k-mesh, 13×13×13 k-mesh for the density of states): 56 to 61 s each on 16 vCPUs (AMD EPYC).", "Of these, the runs added for the analysis of the shells (methods run: r²SCAN+rVV10) used 16 vCPU-minutes.", "Of these, the runs added for the analysis of the Fermi level (methods run: r²SCAN+rVV10) used 15 vCPU-minutes.", "A calculation may also rest on runs that weren't added for it."]}}